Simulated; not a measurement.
{"material": "ScAl₃ on InGaAs₂(001)", "family": "metallic compounds on III–V and II–VI semiconductors", "design": {"semiconductor": "InGaAs2", "face": "(001)", "contact": "ScAl3"}, "name": "ScAl₃ on InGaAs₂(001)", "semiconductor": "InGaAs2", "semiconductor_face": "(001)", "contact": "ScAl3", "contact_structure": "Cu₃Au type", "contact_space_group": "Pm-3m", "spin": "none, so any magnetic order is left out", "terminating_element": null, "segregated_element": null, "method": "Periodic cells of alternating semiconductor and contact, each with two interfaces and its own orientation of the contact, which takes the strain. The learned potential PET-MAD chose each cell's endings and arrangement. Our DFT code then relaxed all but the semiconductor's middle in r²SCAN (with that build's own PAW datasets, at 480 eV). That build's own runs of the bulk crystals set its energies and levels against tables of the crystals' lattices, energies of formation and HSE06 band edges. Those tables and the comparison with measurements were made beforehand, with older builds of our DFT code. A barrier joins r²SCAN's Fermi level to the bulk's HSE06 band edges through the electrostatic potential in that middle, with spin–orbit coupling in the valence edge. It and the interface energy are means of the cell's two interfaces. The interface energy is against the bulk semiconductor and the strained contact, whose strain energy is the learned potential's, at the chemical potentials given, which are in the middle of any range that is left free, and against the pure element for any added atoms. That with no reservoir has each cell at the potentials that favour it least, of those that the two crystals allow with the difference between the two mixed elements held as given. A relaxation has settled once its forces are under 0.12 eV/Å and the next step promises under 0.03 eV, or once they are under 0.35 eV/Å and two steps have gained under 0.03 eV.", "check_against_measurements": {"summary": "This method failed its comparison with measurements on such contacts. Against 47 published barriers of cleanly laid contacts on III–V crystals, nearly all pure metals and two on an antimony-covered face, it was 0.30 eV off (root mean square), and 0.19 eV too low on average. The difference between two contacts on one crystal was 0.22 eV off, which is worse than the 0.17 eV of predicting none, though the difference between two semiconductors under one metal did beat that. These compounds, the ordered alloys and interface energies are unchecked. So these values are this method's, and aren't known to be a real contact's.", "properties": {}}, "notes": ["arsenic's chemical potential is against its layers as r²SCAN relaxed them, which lie much further apart than in grey arsenic", "every interface is clean and at 0 K; the search lets the outer 3 to 4 Å of each crystal mix, which for a reactive metal can take up most or all of the contact, as that may be only 11 Å thick", "the search is short and can miss the lowest arrangement, and the barriers have no image lowering or band bending", "the k-mesh is shifted to leave out the zone's centre, so states at a band's very edge aren't sampled; a negative barrier means that the Fermi level lies in the band, and its size is rough", "VASP supplied the band edges' small steps from the k-mesh to the true extrema, and the spin–orbit shift", "the two mixed elements' chemical potentials differ as the energies of formation of InAs and GaAs do, or as nearly as the contact allows", "InGaAs₂ is an ordered crystal, which stands for the alloy with equal parts"], "caution": "Some of these results are doubtful; see the notes after them.", "electron_barrier_eV": -0.17, "hole_barrier_eV": 0.69, "hse06_band_gap_eV": 0.52, "interface_energy_J_per_m2": 0.42, "interface_energy_with_no_reservoir_J_per_m2": 1.17, "values_are": "means over the cells", "cells_without_a_result": 0, "barrier_standard_error_eV": 0.1, "barrier_standard_error_is": "from the 0.14 eV by which such a contact's cells usually scatter", "chemical_potentials_against_the_elements_eV": {"In": -0.36, "Ga": -0.49, "As": -0.36, "Sc": -0.98, "Al": -0.33}, "cells": [{"contact_face": "(100)", "contact_strains_percent": [1.7, 1.7], "area_angstrom2": 86.3, "formula": "Al49As45Ga20In20Sc24", "electron_barrier_eV": -0.09, "hole_barrier_eV": 0.6, "interface_energy_J_per_m2": 0.36, "rough_electron_barriers_at_the_semiconductors_upper_and_lower_faces_from_the_field_in_its_middle_eV": [-0.17, 0.0], "k_mesh": [4, 4, 1], "largest_force_eV_per_angstrom": 0.088, "relaxation_settled": true, "thickest_mixed_layer_angstrom": 2.8, "contact_atoms": 73, "contact_atoms_over_3.6_angstrom_from_the_semiconductors": 47, "structure_from_the_learned_potential": {"lattice_angstrom": [[4.154, 8.308, 0.0], [-8.308, 4.154, 0.0], [1.486, 2.709, 40.215]], "species": ["Al", "Al", "Al", "Al", "Al", "Al", "Al", "Al", "Al", "Al", "As", "Al", "Sc", "Sc", "Al", "Al", "Sc", "Al", "Sc", "Sc", "As", "As", "As", "As", "Sc", "In", "Sc", "In", "In", "In", "In", "As", "As", "As", "As", "As", "Ga", "Ga", "Ga", "Ga", "Ga", "As", "As", "As", "As", "As", "In", "In", "In", "In", "In", "As", "As", "As", "As", "As", "Ga", "Ga", "Ga", "Ga", "Ga", "As", "As", "As", "As", "As", "In", "In", "In", "In", "In", "As", "As", "As", "As", "As", "Ga", "Ga", "Ga", "Ga", "Ga", "As", "As", "As", "As", "As", "In", "In", "In", "In", "In", "As", "As", "As", "As", "As", "Ga", "Ga", "Ga", "Ga", "Sc", "As", "Sc", "As", "As", "As", "As", "Ga", "Sc", "Sc", "Sc", "Sc", "Al", "Al", "Sc", "Al", "Al", "Al", "Al", "Al", "Al", "Al", "Al", "Al", "Al", "Al", "Al", "Al", "Sc", "Sc", "Sc", "Sc", "Sc", "Al", "Al", "Al", "Al", "Al", "Al", "Al", "Al", "Al", "Al", "Al", "Al", "Al", "Al", "Al", "Sc", "Sc", "Sc", "Sc", "Sc", "Al", "Al", "Al", "Al", "Al"], "cartesian_positions_angstrom": [[1.294, 9.359, -15.913], [-2.438, 4.058, -15.883], [-1.707, 9.756, -15.865], [-5.47, 4.472, -15.876], [0.834, 6.491, -15.814], [-0.022, 0.672, -15.854], [-4.98, 7.351, -15.82], [0.409, 3.574, -15.77], [-4.564, 10.252, -15.773], [-2.081, 6.904, -15.72], [-4.225, 2.742, -14.047], [-6.678, 6.104, -13.962], [-0.303, 8.258, -13.773], [-1.465, 2.38, -13.796], [-0.784, 5.249, -13.814], [2.57, 7.776, -13.816], [2.071, 4.93, -13.723], [-3.334, 8.479, -13.774], [-2.803, 11.367, -13.767], [-3.763, 5.499, -13.745], [0.175, 0.776, -12.284], [-5.273, 7.091, -12.116], [-2.073, 4.437, -11.768], [-1.865, 8.921, -11.686], [-4.113, 2.719, -11.355], [1.904, 6.243, -10.821], [0.365, 3.369, -11.236], [-6.016, 5.306, -10.15], [-2.08, 6.627, -10.15], [2.165, 9.148, -10.526], [-2.31, 10.744, -9.688], [0.099, 6.257, -8.749], [-0.007, 2.06, -8.835], [-4.01, 2.083, -8.675], [-4.566, 10.361, -8.644], [-4.123, 6.226, -8.564], [-4.044, 4.143, -7.229], [-4.208, 8.325, -7.246], [-0.045, -0.003, -7.3], [0.003, 4.16, -7.376], [0.027, 8.303, -7.306], [-6.219, 4.148, -5.962], [2.029, 4.144, -5.923], [2.07, 8.33, -5.91], [-1.997, 4.143, -5.906], [-2.073, 8.313, -5.949], [-2.077, 10.385, -4.323], [-6.231, 6.231, -4.323], [2.077, 6.231, -4.323], [-2.077, 2.077, -4.323], [-2.077, 6.231, -4.323], [-4.154, 2.077, -2.726], [-4.154, 6.231, -2.726], [-4.154, 10.385, -2.726], [-0.0, 2.077, -2.726], [-0.0, 6.231, -2.726], [-4.154, 4.154, -1.363], [-4.154, 8.308, -1.363], [0.0, 0.0, -1.363], [-0.0, 4.154, -1.363], [-0.0, 8.308, -1.363], [-6.231, 4.154, 0.0], [2.077, 4.154, 0.0], [2.077, 8.308, 0.0], [-2.077, 4.154, 0.0], [-2.077, 8.308, 0.0], [-2.077, 10.385, 1.597], [-6.231, 6.231, 1.597], [2.077, 6.231, 1.597], [-2.077, 2.077, 1.597], [-2.077, 6.231, 1.597], [-4.154, 2.077, 3.195], [-4.154, 6.231, 3.195], [-4.154, 10.385, 3.195], [-0.0, 2.077, 3.195], [-0.0, 6.231, 3.195], [-4.154, 4.154, 4.557], [-4.154, 8.308, 4.557], [0.0, 0.0, 4.557], [-0.0, 4.154, 4.557], [-0.0, 8.308, 4.557], [-6.234, 4.133, 5.951], [2.078, 4.092, 5.91], [2.084, 8.348, 5.923], [-2.082, 4.168, 5.941], [-2.077, 8.314, 5.958], [2.126, 6.211, 7.387], [-6.204, 6.198, 7.555], [-2.178, 6.235, 7.553], [-2.133, 2.108, 7.544], [-2.001, 10.383, 7.577], [0.065, 6.275, 8.986], [-4.193, 10.263, 9.094], [-0.019, 2.07, 9.168], [-4.202, 6.162, 9.234], [-4.127, 2.156, 9.249], [0.05, 8.269, 10.377], [0.178, 4.407, 10.457], [3.923, 8.06, 10.454], [-4.188, 8.252, 10.527], [-4.156, 4.19, 11.081], [-2.036, 8.05, 11.729], [-0.133, 2.09, 11.896], [1.911, 8.524, 12.074], [-6.179, 8.071, 12.119], [-1.729, 4.316, 12.159], [-6.682, 4.092, 12.186], [-1.003, 10.183, 12.322], [-2.964, 2.465, 14.0], [-5.729, 5.955, 14.08], [0.201, 4.93, 14.101], [3.631, 7.648, 14.119], [-2.777, 5.506, 14.198], [0.64, 7.894, 14.32], [-2.254, 8.417, 14.325], [-5.155, 8.866, 14.35], [-5.955, 2.987, 14.494], [-0.176, 2.14, 14.686], [-4.302, 4.235, 16.186], [1.89, 6.306, 16.188], [-1.025, 6.631, 16.189], [-3.991, 7.113, 16.214], [-1.504, 3.847, 16.239], [2.268, 9.157, 16.267], [-3.529, 10.108, 16.267], [1.522, 3.45, 16.278], [-0.502, 9.622, 16.266], [-7.204, 4.629, 16.313], [3.552, 7.541, 18.332], [-3.085, 2.563, 18.329], [-5.565, 5.886, 18.325], [0.223, 5.067, 18.306], [-2.263, 8.362, 18.232], [-5.172, 8.796, 18.306], [0.649, 7.956, 18.302], [-1.829, 11.28, 18.301], [-0.18, 2.152, 18.274], [-2.678, 5.466, 18.298], [1.895, 6.306, 20.332], [-0.607, 9.61, 20.33], [-7.238, 4.636, 20.336], [-1.426, 3.807, 20.333], [-3.91, 7.145, 20.324], [-3.492, 10.023, 20.325], [2.317, 9.209, 20.334], [-4.328, 4.213, 20.334], [1.479, 3.395, 20.328], [-1.029, 6.727, 20.312], [3.56, 7.547, 22.368], [-3.096, 2.551, 22.375], [-5.564, 5.864, 22.352], [0.229, 5.083, 22.34], [-2.254, 8.367, 22.379], [-5.173, 8.803, 22.34], [0.662, 7.975, 22.342], [-1.855, 11.261, 22.348], [-0.159, 2.139, 22.344], [-2.673, 5.462, 22.342]]}, "structure_relaxed_in_r2scan": {"lattice_angstrom": [[4.154, 8.308, 0.0], [-8.308, 4.154, 0.0], [1.482, 2.717, 40.23]], "species": ["Al", "Al", "Al", "Al", "Al", "Al", "Al", "Al", "Al", "Al", "As", "Al", "Sc", "Sc", "Al", "Al", "Sc", "Al", "Sc", "Sc", "As", "As", "As", "As", "Sc", "In", "Sc", "In", "In", "In", "In", "As", "As", "As", "As", "As", "Ga", "Ga", "Ga", "Ga", "Ga", "As", "As", "As", "As", "As", "In", "In", "In", "In", "In", "As", "As", "As", "As", "As", "Ga", "Ga", "Ga", "Ga", "Ga", "As", "As", "As", "As", "As", "In", "In", "In", "In", "In", "As", "As", "As", "As", "As", "Ga", "Ga", "Ga", "Ga", "Ga", "As", "As", "As", "As", "As", "In", "In", "In", "In", "In", "As", "As", "As", "As", "As", "Ga", "Ga", "Ga", "Ga", "Sc", "As", "Sc", "As", "As", "As", "As", "Ga", "Sc", "Sc", "Sc", "Sc", "Al", "Al", "Sc", "Al", "Al", "Al", "Al", "Al", "Al", "Al", "Al", "Al", "Al", "Al", "Al", "Al", "Sc", "Sc", "Sc", "Sc", "Sc", "Al", "Al", "Al", "Al", "Al", "Al", "Al", "Al", "Al", "Al", "Al", "Al", "Al", "Al", "Al", "Sc", "Sc", "Sc", "Sc", "Sc", "Al", "Al", "Al", "Al", "Al"], "cartesian_positions_angstrom": [[1.319, 9.35, -15.919], [-2.431, 4.044, -15.901], [-1.711, 9.753, -15.875], [-5.466, 4.479, -15.899], [0.856, 6.504, -15.793], [-0.031, 0.675, -15.851], [-4.969, 7.347, -15.814], [0.39, 3.583, -15.783], [-4.552, 10.241, -15.758], [-2.08, 6.91, -15.719], [-4.227, 2.769, -14.001], [-6.679, 6.123, -13.951], [-0.273, 8.318, -13.757], [-1.504, 2.364, -13.755], [-0.777, 5.269, -13.806], [2.575, 7.777, -13.829], [2.056, 4.918, -13.723], [-3.356, 8.498, -13.773], [-2.764, 11.417, -13.802], [-3.769, 5.465, -13.761], [0.266, 0.776, -12.226], [-5.225, 7.081, -12.112], [-2.08, 4.462, -11.786], [-1.883, 8.932, -11.689], [-4.108, 2.702, -11.349], [1.934, 6.188, -10.816], [0.388, 3.362, -11.227], [-6.065, 5.315, -10.106], [-2.08, 6.634, -10.137], [2.102, 9.058, -10.737], [-2.295, 10.754, -9.666], [0.108, 6.252, -8.739], [-0.091, 2.064, -8.829], [-3.978, 2.079, -8.663], [-4.551, 10.342, -8.622], [-4.133, 6.235, -8.542], [-4.05, 4.139, -7.226], [-4.198, 8.327, -7.224], [-0.064, 0.002, -7.317], [-0.01, 4.135, -7.387], [0.03, 8.302, -7.315], [-6.234, 4.153, -5.964], [2.021, 4.147, -5.914], [2.065, 8.325, -5.9], [-2.003, 4.146, -5.893], [-2.064, 8.31, -5.932], [-2.077, 10.385, -4.323], [-6.231, 6.231, -4.323], [2.077, 6.231, -4.323], [-2.077, 2.077, -4.323], [-2.077, 6.231, -4.323], [-4.154, 2.077, -2.726], [-4.154, 6.231, -2.726], [-4.154, 10.385, -2.726], [0.0, 2.077, -2.726], [0.0, 6.231, -2.726], [-4.154, 4.154, -1.363], [-4.154, 8.308, -1.363], [0.0, 0.0, -1.363], [0.0, 4.154, -1.363], [0.0, 8.308, -1.363], [-6.231, 4.154, 0.0], [2.077, 4.154, 0.0], [2.077, 8.308, 0.0], [-2.077, 4.154, 0.0], [-2.077, 8.308, 0.0], [-2.077, 10.385, 1.597], [-6.231, 6.231, 1.597], [2.077, 6.231, 1.597], [-2.077, 2.077, 1.597], [-2.077, 6.231, 1.597], [-4.154, 2.077, 3.195], [-4.154, 6.231, 3.195], [-4.154, 10.385, 3.195], [0.0, 2.077, 3.195], [0.0, 6.231, 3.195], [-4.154, 4.154, 4.557], [-4.154, 8.308, 4.557], [0.0, 0.0, 4.557], [0.0, 4.154, 4.557], [0.0, 8.308, 4.557], [-6.231, 4.132, 5.934], [2.081, 4.098, 5.895], [2.079, 8.349, 5.904], [-2.084, 4.172, 5.921], [-2.077, 8.311, 5.948], [2.119, 6.216, 7.389], [-6.194, 6.201, 7.544], [-2.171, 6.229, 7.558], [-2.16, 2.11, 7.531], [-1.993, 10.384, 7.577], [0.06, 6.268, 8.983], [-4.19, 10.28, 9.07], [-0.026, 2.077, 9.073], [-4.2, 6.168, 9.219], [-4.129, 2.156, 9.25], [0.037, 8.274, 10.389], [0.174, 4.342, 10.401], [3.905, 8.127, 10.378], [-4.188, 8.266, 10.52], [-4.168, 4.216, 11.115], [-2.05, 8.069, 11.718], [-0.13, 2.088, 11.915], [1.919, 8.52, 12.062], [-6.171, 8.072, 12.117], [-1.717, 4.303, 12.146], [-6.707, 4.116, 12.169], [-1.079, 10.248, 12.298], [-2.996, 2.454, 13.984], [-5.726, 5.936, 14.072], [0.214, 4.928, 14.103], [3.652, 7.641, 14.101], [-2.782, 5.511, 14.182], [0.635, 7.907, 14.323], [-2.244, 8.432, 14.322], [-5.141, 8.831, 14.357], [-5.935, 2.973, 14.519], [-0.182, 2.142, 14.69], [-4.293, 4.234, 16.22], [1.889, 6.305, 16.199], [-1.034, 6.64, 16.202], [-3.959, 7.101, 16.221], [-1.499, 3.842, 16.249], [2.266, 9.164, 16.27], [-3.521, 10.093, 16.277], [1.531, 3.435, 16.284], [-0.516, 9.612, 16.287], [-7.218, 4.624, 16.322], [3.549, 7.539, 18.33], [-3.078, 2.548, 18.336], [-5.578, 5.892, 18.319], [0.228, 5.058, 18.292], [-2.256, 8.361, 18.257], [-5.168, 8.794, 18.289], [0.647, 7.952, 18.29], [-1.826, 11.285, 18.29], [-0.182, 2.149, 18.264], [-2.676, 5.46, 18.294], [1.894, 6.301, 20.333], [-0.6, 9.616, 20.355], [-7.238, 4.63, 20.344], [-1.425, 3.805, 20.338], [-3.916, 7.134, 20.331], [-3.499, 10.035, 20.333], [2.327, 9.21, 20.355], [-4.327, 4.213, 20.338], [1.474, 3.388, 20.335], [-1.028, 6.714, 20.32], [3.566, 7.549, 22.399], [-3.088, 2.553, 22.404], [-5.572, 5.864, 22.378], [0.239, 5.078, 22.346], [-2.27, 8.378, 22.382], [-5.182, 8.804, 22.358], [0.66, 7.975, 22.36], [-1.854, 11.268, 22.377], [-0.161, 2.145, 22.366], [-2.668, 5.459, 22.36]]}}, {"contact_face": "(100)", "contact_strains_percent": [1.7, 1.7], "area_angstrom2": 69.0, "formula": "Al40As32Ga16In14Sc18", "electron_barrier_eV": -0.25, "hole_barrier_eV": 0.77, "interface_energy_J_per_m2": 0.49, "depth_of_the_deepest_atom_whose_bonding_differs_from_the_bulks_angstrom": 3.4, "k_mesh": [4, 4, 1], "largest_force_eV_per_angstrom": 0.064, "relaxation_settled": true, "thickest_mixed_layer_angstrom": 0.6, "contact_atoms": 58, "contact_atoms_over_3.6_angstrom_from_the_semiconductors": 40, "structure_from_the_learned_potential": {"lattice_angstrom": [[8.308, -0.0, 0.0], [-0.0, 8.308, 0.0], [-2.083, -0.032, 37.69]], "species": ["Al", "Al", "Al", "Al", "Al", "Al", "Al", "Al", "Sc", "Sc", "Al", "Al", "Al", "Al", "Sc", "Sc", "As", "As", "As", "As", "Sc", "In", "In", "Ga", "Ga", "Ga", "Ga", "As", "As", "As", "As", "In", "In", "In", "In", "As", "As", "As", "As", "Ga", "Ga", "Ga", "Ga", "As", "As", "As", "As", "In", "In", "In", "In", "As", "As", "As", "As", "Ga", "Ga", "Ga", "Ga", "As", "As", "As", "As", "In", "In", "In", "In", "As", "As", "As", "As", "Ga", "Ga", "Ga", "Ga", "Sc", "As", "As", "As", "As", "Sc", "Sc", "Sc", "Sc", "Al", "Al", "Al", "Al", "Al", "Al", "Al", "Al", "Al", "Al", "Al", "Al", "Sc", "Sc", "Sc", "Sc", "Al", "Al", "Al", "Al", "Al", "Al", "Al", "Al", "Al", "Al", "Al", "Al", "Sc", "Sc", "Sc", "Sc", "Al", "Al", "Al", "Al"], "cartesian_positions_angstrom": [[4.166, 0.036, -13.486], [0.016, 0.037, -13.487], [0.017, 4.151, -13.486], [4.165, 4.151, -13.485], [2.095, 6.252, -13.49], [6.249, 6.25, -13.512], [6.249, 2.098, -13.454], [2.095, 2.096, -13.42], [0.009, 6.251, -11.542], [4.18, 6.25, -11.539], [2.093, 4.191, -11.466], [2.093, 0.004, -11.465], [6.249, 4.194, -11.496], [6.249, 0.001, -11.499], [4.205, 2.095, -11.387], [8.292, 2.094, -11.386], [4.014, -0.039, -9.616], [0.156, -0.042, -9.62], [4.016, 4.225, -9.618], [0.153, 4.229, -9.624], [2.086, 6.242, -8.891], [2.09, 2.081, -8.476], [6.242, 6.247, -9.125], [-0.037, -0.762, -7.172], [8.274, 4.921, -7.172], [4.19, -0.759, -7.169], [4.192, 4.921, -7.165], [6.232, 8.294, -5.987], [6.234, 4.166, -5.99], [2.075, -0.008, -5.997], [2.076, 4.162, -5.998], [6.231, 6.231, -4.323], [6.231, 2.077, -4.323], [2.077, 6.231, -4.323], [2.077, 2.077, -4.323], [-0.0, 6.231, -2.726], [8.308, 2.077, -2.726], [4.154, 6.231, -2.726], [4.154, 2.077, -2.726], [0.0, 0.0, -1.363], [8.308, 4.154, -1.363], [4.154, -0.0, -1.363], [4.154, 4.154, -1.363], [6.231, 8.308, 0.0], [6.231, 4.154, 0.0], [2.077, -0.0, 0.0], [2.077, 4.154, 0.0], [6.231, 6.231, 1.597], [6.231, 2.077, 1.597], [2.077, 6.231, 1.597], [2.077, 2.077, 1.597], [-0.0, 6.231, 3.195], [8.308, 2.077, 3.195], [4.154, 6.231, 3.195], [4.154, 2.077, 3.195], [0.0, 0.0, 4.557], [8.308, 4.154, 4.557], [4.154, -0.0, 4.557], [4.154, 4.154, 4.557], [6.221, 8.314, 5.937], [6.221, 4.138, 5.938], [2.088, 0.005, 5.937], [2.088, 4.137, 5.937], [2.203, 6.225, 7.499], [6.097, 6.227, 7.5], [2.119, 2.071, 7.55], [6.18, 2.072, 7.55], [8.304, 6.22, 8.945], [8.304, 2.067, 9.126], [4.15, 2.065, 9.213], [4.15, 6.22, 9.263], [8.307, 8.056, 10.451], [8.31, 4.388, 10.456], [4.154, 4.108, 10.609], [4.155, 0.02, 10.613], [8.308, 2.067, 11.798], [6.277, 4.122, 12.082], [6.281, 0.013, 12.084], [2.028, 4.12, 12.083], [2.024, 0.011, 12.083], [6.234, 6.222, 13.934], [2.093, 6.221, 13.934], [2.106, 2.067, 14.062], [6.222, 2.068, 14.065], [4.164, 4.13, 14.101], [4.164, 0.005, 14.1], [8.318, 4.121, 14.159], [8.319, 0.015, 14.16], [4.164, 6.222, 16.024], [8.318, 6.222, 16.026], [4.164, 2.067, 16.074], [6.244, 8.282, 16.068], [2.08, 4.157, 16.068], [6.244, 4.158, 16.068], [2.081, 8.282, 16.068], [8.32, 2.069, 16.11], [6.233, 2.064, 18.136], [6.245, 6.218, 18.121], [2.096, 2.064, 18.137], [2.083, 6.218, 18.121], [8.32, 4.145, 18.11], [8.32, 8.295, 18.11], [4.166, 4.152, 18.111], [4.165, 8.289, 18.111], [6.24, 4.14, 20.148], [6.24, 8.294, 20.148], [2.087, 4.14, 20.148], [2.087, 8.294, 20.148], [8.32, 2.065, 20.152], [8.32, 6.219, 20.148], [4.166, 2.065, 20.154], [4.166, 6.22, 20.148], [6.248, 2.063, 22.18], [6.248, 6.216, 22.171], [2.083, 2.063, 22.181], [2.083, 6.217, 22.171], [8.32, 4.133, 22.174], [8.32, 8.304, 22.174], [4.166, 4.135, 22.168], [4.166, 8.303, 22.168]]}, "structure_relaxed_in_r2scan": {"lattice_angstrom": [[8.308, 0.0, 0.0], [0.0, 8.308, 0.0], [-2.077, -0.022, 37.745]], "species": ["Al", "Al", "Al", "Al", "Al", "Al", "Al", "Al", "Sc", "Sc", "Al", "Al", "Al", "Al", "Sc", "Sc", "As", "As", "As", "As", "Sc", "In", "In", "Ga", "Ga", "Ga", "Ga", "As", "As", "As", "As", "In", "In", "In", "In", "As", "As", "As", "As", "Ga", "Ga", "Ga", "Ga", "As", "As", "As", "As", "In", "In", "In", "In", "As", "As", "As", "As", "Ga", "Ga", "Ga", "Ga", "As", "As", "As", "As", "In", "In", "In", "In", "As", "As", "As", "As", "Ga", "Ga", "Ga", "Ga", "Sc", "As", "As", "As", "As", "Sc", "Sc", "Sc", "Sc", "Al", "Al", "Al", "Al", "Al", "Al", "Al", "Al", "Al", "Al", "Al", "Al", "Sc", "Sc", "Sc", "Sc", "Al", "Al", "Al", "Al", "Al", "Al", "Al", "Al", "Al", "Al", "Al", "Al", "Sc", "Sc", "Sc", "Sc", "Al", "Al", "Al", "Al"], "cartesian_positions_angstrom": [[4.158, 0.019, -13.512], [0.021, 0.019, -13.512], [0.021, 4.156, -13.513], [4.158, 4.156, -13.512], [2.09, 6.242, -13.548], [6.244, 6.242, -13.588], [6.244, 2.088, -13.48], [2.09, 2.088, -13.438], [-0.02, 6.241, -11.574], [4.199, 6.241, -11.573], [2.089, 4.218, -11.532], [2.089, -0.044, -11.531], [6.244, 4.19, -11.6], [6.244, -0.015, -11.6], [4.19, 2.087, -11.396], [8.298, 2.086, -11.397], [4.004, -0.028, -9.617], [0.168, -0.029, -9.618], [4.004, 4.2, -9.619], [0.168, 4.2, -9.62], [2.086, 6.24, -9.018], [2.085, 2.083, -8.412], [6.24, 6.239, -9.242], [-0.021, -0.79, -7.177], [8.288, 4.951, -7.177], [4.18, -0.789, -7.174], [4.179, 4.95, -7.174], [6.233, 8.302, -5.99], [6.234, 4.163, -5.993], [2.078, -0.014, -5.966], [2.079, 4.17, -5.968], [6.231, 6.231, -4.323], [6.231, 2.077, -4.323], [2.077, 6.231, -4.323], [2.077, 2.077, -4.323], [0.0, 6.231, -2.726], [8.308, 2.077, -2.726], [4.154, 6.231, -2.726], [4.154, 2.077, -2.726], [0.0, 0.0, -1.363], [8.308, 4.154, -1.363], [4.154, 0.0, -1.363], [4.154, 4.154, -1.363], [6.231, 8.308, 0.0], [6.231, 4.154, 0.0], [2.077, 0.0, 0.0], [2.077, 4.154, 0.0], [6.231, 6.231, 1.597], [6.231, 2.077, 1.597], [2.077, 6.231, 1.597], [2.077, 2.077, 1.597], [0.0, 6.231, 3.195], [8.308, 2.077, 3.195], [4.154, 6.231, 3.195], [4.154, 2.077, 3.195], [0.0, 0.0, 4.557], [8.308, 4.154, 4.557], [4.154, 0.0, 4.557], [4.154, 4.154, 4.557], [6.225, 8.316, 5.92], [6.225, 4.142, 5.92], [2.084, 0.007, 5.92], [2.084, 4.142, 5.92], [2.199, 6.228, 7.496], [6.113, 6.228, 7.496], [2.12, 2.074, 7.54], [6.193, 2.074, 7.541], [8.31, 6.224, 8.953], [8.311, 2.071, 9.093], [4.157, 2.071, 9.181], [4.157, 6.225, 9.232], [8.312, 8.084, 10.452], [8.313, 4.363, 10.452], [4.16, 4.114, 10.603], [4.16, 0.026, 10.604], [8.314, 2.07, 11.819], [6.261, 4.112, 12.12], [6.262, 0.025, 12.121], [2.057, 4.114, 12.12], [2.056, 0.024, 12.12], [6.229, 6.222, 13.958], [2.102, 6.222, 13.958], [2.115, 2.068, 14.093], [6.216, 2.068, 14.095], [4.166, 4.122, 14.222], [4.166, 0.013, 14.222], [8.32, 4.104, 14.256], [8.32, 0.03, 14.255], [4.166, 6.221, 16.07], [8.32, 6.221, 16.06], [4.166, 2.067, 16.129], [6.245, 8.29, 16.108], [2.087, 4.151, 16.107], [6.245, 4.152, 16.108], [2.087, 8.291, 16.107], [8.321, 2.067, 16.163], [6.234, 2.066, 18.158], [6.242, 6.221, 18.127], [2.099, 2.066, 18.158], [2.09, 6.221, 18.126], [8.321, 4.141, 18.142], [8.321, 8.3, 18.142], [4.166, 4.147, 18.156], [4.166, 8.294, 18.156], [6.241, 4.143, 20.18], [6.241, 8.297, 20.18], [2.092, 4.144, 20.18], [2.092, 8.297, 20.18], [8.321, 2.066, 20.191], [8.321, 6.22, 20.166], [4.167, 2.066, 20.199], [4.166, 6.22, 20.167], [6.252, 2.066, 22.237], [6.253, 6.22, 22.202], [2.081, 2.066, 22.237], [2.08, 6.22, 22.203], [8.321, 4.141, 22.194], [8.321, 8.299, 22.194], [4.167, 4.149, 22.187], [4.167, 8.291, 22.187]]}}], "notes_on_the_results": {"notes": ["in cell 1 the two interfaces together are rich in the semiconductor's anions, as the search could choose among a face's endings and add atoms; a real contact with fewer to draw on could have another barrier", "at electron barriers under 0.17 eV the Fermi level is inside r²SCAN's own conduction band, whose electrons may hold the barrier up", "in 1 of its 2 cells the two crystals have mixed, so the interface isn't abrupt: the barrier there is that of the mixed layer found, and not of the contact's own crystal and face, and the interface energy includes the heat of that reaction, as far as this thin cell and short search let it go", "the search could add or remove atoms at the chemical potentials given, as if from a reservoir, and the interface energy includes what that gained; had the two crystals been their only source, with pure elements left over or the alloy's proportions shifted, the same cells would give 1.17 J/m², or less if those elements reacted in turn", "along (001) this ordered alloy is a stack of pure planes, and the search tried only three of each face's four endings, so which parent compound's layer meets the contact, and a surplus of up to a plane, may come from that limit or from only a slight preference", "the calculated gap is 0.2 to 0.4 eV narrower than the measured one"]}, "run_times": ["structure search with the learned potential PET-MAD, 3 runs (118 to 158 atoms): 372 to 638 s each on 16 vCPUs (Intel Xeon).", "r²SCAN relaxation of a contact's cell in our DFT code, 2 runs (120 to 158 atoms): 112 to 146 s each on 16 vCPUs (AMD EPYC).", "r²SCAN single point of a contact's cell in our DFT code (158 atoms): 96 s on 32 vCPUs (AMD EPYC).", "r²SCAN single point of the bulk semiconductor in our DFT code (4 atoms): 7 s on 16 vCPUs (Intel Xeon).", "r²SCAN single points of the bulk references in our DFT code, 5 runs (1 to 4 atoms): 4 to 10 s each on 8 vCPUs (AMD EPYC, Intel Xeon).", "r²SCAN single points of the bulk references in our DFT code, 2 runs (1 to 2 atoms): 3 to 5 s each on 16 vCPUs (AMD EPYC).", "r²SCAN single point of a contact's cell in our DFT code (120 atoms): 152 s on 16 vCPUs (Intel Xeon)."]}